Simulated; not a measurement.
{"formula": "LaZn3P3", "space_group": "Pnma", "property": "electric field gradients and quadrupole couplings", "method": {"name": "r²SCAN", "program": "dft", "known_error": "In our tests on 74 crystals, 83 quadrupole couplings of various elements lay typically 10% from the measured ones, and within 25% four times in five, though small ones can be far off."}, "notes": ["The gradients are for atoms at rest. Vzz is the tensor's principal value of largest size. A coupling is the size of eQVzz/h, for the isotope's tabulated quadrupole moment Q (Stone, IAEA, INDC(NDS)-0833, 2021). A site's number counts its element's sites in the structure's order."], "caution": "The crystal's structure or ground state is in some doubt; see the notes after the results.", "values": {"sites": {"La": {"Vzz_1e21_V_per_m2": 6.51, "asymmetry": 0.64, "Vzz_axis": "at 87° to its shortest bond (to P)", "isotope": "139La", "quadrupole_coupling_size_MHz": 32.4, "highest_NQR_line_MHz": 6.65}, "Zn1": {"Vzz_1e21_V_per_m2": 1.1, "asymmetry": 0.35, "isotope": "67Zn", "quadrupole_coupling_size_MHz": 3.24, "highest_NQR_line_MHz": 0.949}, "Zn2": {"Vzz_1e21_V_per_m2": 6.29, "asymmetry": 0.26, "isotope": "67Zn", "quadrupole_coupling_size_MHz": 18.6, "highest_NQR_line_MHz": 5.5}, "Zn3": {"Vzz_1e21_V_per_m2": 1.45, "asymmetry": 0.43, "isotope": "67Zn", "quadrupole_coupling_size_MHz": 4.28, "highest_NQR_line_MHz": 1.24}, "P1": {"Vzz_1e21_V_per_m2": -1.0, "asymmetry": 0.11}, "P2": {"Vzz_1e21_V_per_m2": -1.58, "asymmetry": 0.19}, "P3": {"Vzz_1e21_V_per_m2": -1.44, "asymmetry": 0.71}}}, "structure": {"cell": {"a": 12.206, "b": 3.972, "c": 11.276}, "sites": [["La", "4c", 0.1597, 0.25, 0.0624], ["Zn", "4c", 0.052, 0.25, 0.7647], ["Zn", "4c", 0.2193, 0.25, 0.3487], ["Zn", "4c", 0.4319, 0.25, 0.965], ["P", "4c", 0.1361, 0.25, 0.5652], ["P", "4c", 0.3557, 0.25, 0.7658], ["P", "4c", 0.4111, 0.25, 0.3796]], "relaxed_in": "r²SCAN", "starting_structure": "a guess, made by putting other elements into another crystal's structure, and relaxing or resizing it with learned potentials"}, "ground_state": {"method": "r²SCAN", "program": "dft", "energy_above_hull_meV_per_atom": 0, "magnetic_order": "none"}, "notes_on_the_results": {"notes": ["The remaining notes are on the crystal's structure and ground state.", "In r²SCAN, a gap as narrow as this crystal's is often half the real one, or less."]}, "run_times": {"this_property": ["r²SCAN single point with electric field gradients (28 atoms, 84 k-points): 16 s on 16 vCPUs (AMD EPYC)."]}}